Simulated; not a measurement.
{"formula": "BaCdSn2F8", "space_group": "P2/m", "property": "refractive index and optical absorption", "method": {"name": "r²SCAN+rVV10 by independent particles, moved to HSE06's gap, without excitons, local fields, phonons or spin–orbit coupling", "program": "dft", "known_error": "In our tests on 54 crystals with direct gaps over 1.2 eV, it missed the refractive index measured below the gap by 3% on average, while Abbe numbers were about a quarter too high, and absorption near the edge was often only half the measured."}, "notes": ["Local fields would lower the index and the absorption most for light polarised perpendicular to its layers. In our tests on four layered semiconductors, that index less the one within the layers was 0.2 to 0.6 too high, so a large birefringence may be half the real one, and a small one many times too small or of the wrong sign.", "The onsets share the error of HSE06's gap. In our tests on 31 oxides and halides of Zn, Cd, Ga, In, Ge, Sn or Sb, HSE06's gap was nearly always narrower than the measured one, by 0.55 eV on average.", "Coordinates of k are in the reciprocal axes of the conventional cell.", "The remaining notes are on the crystal's structure and ground state.", "The gap of a halide in r²SCAN+rVV10 is typically 25 to 35% too narrow, by our tests."], "caution": "The crystal's structure or ground state is in some doubt; see the notes after the results.", "values": {"refractive_index_at_long_wavelengths": 1.76, "electronic_permittivity": 3.11, "refractive_index_at_589_nm": 1.81, "refractive_index_at_589_nm_by_polarisation": {"along a": 1.72, "along b": 1.75, "along c": 1.96}, "birefringence_at_long_wavelengths": 0.178, "birefringence_at_589_nm": 0.239, "abbe_number": 20, "onset_of_direct_absorption_at_1_per_μm_eV": 4.19, "onset_above_band_gap_eV": 0.34, "onset_of_direct_absorption_at_10_per_μm_eV": 4.23, "direct_absorption_at_589_nm_per_μm": 0, "efficiency_of_an_ideal_solar_cell_0.5_μm_thick_by_direct_absorption_percent": 0.0}, "structure": {"cell": {"a": 6.123, "b": 4.236, "c": 7.585, "beta": 89.44}, "sites": [["Ba", "1a", 0, 0, 0], ["Cd", "1c", 0, 0, 0.5], ["Sn", "2n", 0.446, 0.5, 0.7267], ["F", "2m", 0.223, 0, 0.2873], ["F", "2m", 0.3109, 0, 0.7451], ["F", "2n", 0.1177, 0.5, 0.6372], ["F", "2n", 0.2766, 0.5, 0.9746]], "relaxed_in": "r²SCAN+rVV10", "starting_structure": "a calculated one from the Alexandria database"}, "ground_state": {"method": "r²SCAN+rVV10", "program": "dft", "energy_above_hull_meV_per_atom": 74, "magnetic_order": "none"}, "notes_on_the_results": {"notes": ["Every transition is moved up by 0.69 eV, which makes the least direct gap 4.19 eV, as in HSE06. The band gap in HSE06 is 3.85 eV, and without phonons nothing is absorbed between the two.", "The transition across r²SCAN+rVV10's least direct gap, at the zone-boundary point k = (0.5, 0, 0), is forbidden or nearly so: its Kane energy 2|p|²/m is under 0.01 eV. The first transition at that point whose mean Kane energy is 1 eV or more lies 0.20 eV higher. But absorption is strong just above that gap, so the transition across the least direct gap doesn't describe the edge.", "Some polarisation reaches 1 per μm at 4.19 eV, and at 5.49 eV all of them do, a spread of 1.30 eV. The first polarisation lies along c and the last along b, 90° apart.", "Up to 11 eV, the mean ε₂, smoothed by 0.1 eV, has peaks of 4.1 at 4.4 eV, 2.2 at 6.1 eV and 3.2 at 8.4 eV.", "The remaining notes are on the crystal's structure and ground state.", "The crystal's relaxation moved far from the starting structure."]}, "run_times": {"this_property": ["HSE06 single point with band energies (12 atoms, 45 k-points, bands at 7 k-points): 13 s on 16 vCPUs (Intel Xeon).", "r²SCAN+rVV10 single point with independent-particle optics (12 atoms, 90 k-points, 45-point k-mesh for the optics, 103 bands, k·p interpolation between the k-points): 47 s on 4 vCPUs (Intel Xeon).", "r²SCAN+rVV10 single point with independent-particle optics (12 atoms, 90 k-points, 1 k-point for the optics, 26 empty bands): 24 s on 4 vCPUs (Intel Xeon).", "Together these used 8.2 vCPU-minutes."]}}